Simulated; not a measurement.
{"formula": "Ba3MgZn", "space_group": "Cmcm", "property": "plasma frequency and Fermi velocity", "method": {"name": "r²SCAN", "program": "The DFT code and BoltzTraP2 26.3.1", "known_error": "In our tests on 28 metals, its plasma frequencies missed the measured ones by 13% in the median and were mostly too high, most of all in the magnets Fe and FeSn, at 1.7 and 2.6 times the measured."}, "notes": ["BoltzTraP2 interpolated the bands from 11022 irreducible k-points. The sums over the Fermi surface are at 300 K, without spin–orbit coupling. The plasma frequency is Drude's, unscreened. All electrons are taken to have one mean free path λ, which isn't calculated. Correlations that make electrons heavier are left out."], "values": {"plasma_frequency_eV": 2.87, "rms_fermi_velocity_1e5_m_per_s": 3.71, "resistivity_times_mean_free_path_1e-16_ohm_m2": 23.5, "lowest_plasma_frequency_eV": 1.92, "highest_plasma_frequency_eV": 3.27, "resistivity_times_mean_free_path_along_best_axis_1e-16_ohm_m2": 18.3, "resistivity_times_mean_free_path_along_worst_axis_1e-16_ohm_m2": 51.9}, "structure": {"cell": {"a": 6.035, "b": 23.882, "c": 6.033}, "sites": [["Ba", "4c", 0, 0.0763, 0.25], ["Ba", "4c", 0, 0.2499, 0.25], ["Ba", "4c", 0, 0.4229, 0.25], ["Mg", "4c", 0, 0.8398, 0.25], ["Zn", "4c", 0, 0.6581, 0.25]], "relaxed_in": "r²SCAN", "starting_structure": "a calculated one from the Alexandria database"}, "ground_state": {"method": "r²SCAN", "program": "dft", "energy_above_hull_meV_per_atom": 52, "magnetic_order": "none"}, "notes_on_the_results": {"notes": ["The plasma frequency is 3.27 eV along c, 3.22 along a and 1.92 along b, with a root mean square of 2.87. On their own k-mesh, these sums have 1.00 states per eV and atom at the Fermi level.", "The resistivity times λ is 18.3 × 10⁻¹⁶ Ω m² along c, 18.5 along a and 51.9 along b, with a harmonic mean of 23.5."]}, "run_times": {"this_property": ["r²SCAN single point with band energies, 18 runs (10 atoms, 100 k-points): from 11 s (bands at 42 k-points) to 2.4 min (bands at 2,100 k-points) on 16 vCPUs (AMD EPYC), summing to 18 min.", "BoltzTraP2, band interpolation and Boltzmann transport, 5 runs (10 atoms): from 3 s (9 bands, 42 irreducible k-points) to 17 s (11 bands, 1,539 irreducible k-points) on 4 vCPUs (AMD EPYC), summing to 32 s.", "BoltzTraP2, band interpolation and Boltzmann transport, 2 runs (10 atoms, 11 bands): 83 s (4,200 irreducible k-points) and 8.9 min (11,022 irreducible k-points) on 32 vCPUs (AMD EPYC).", "Together these used 10 vCPU-hours."]}}